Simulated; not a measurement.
{"formula": "Fe(PO4)F", "space_group": "C2/c", "property": "lattice thermal conductivity", "of": {"temperature_K": 600}, "method": {"name": "the phonons' Boltzmann equation with three-phonon, four-phonon and isotope scattering but none by electrons or spins, and wave-like tunnelling between branches, on forces from r²SCAN+U", "program": "The DFT code, phono3py 4.13 and FourPhonon 1.3, with our own scripts for the force constants", "known_error": "In our test on six metals, against the lattice's part in published calculations that have the electrons' scattering, three came within 15% and three were about 2 to 4 times too high, and four carbides and nitrides that we checked for their high values were 4 to 9 times too high."}, "notes": ["The crystal is taken as perfectly ordered, and any mixing of its elements on one kind of site, as in a solid solution, would usually lower the conductivity, and greatly if their masses differ widely.", "The conductivity is a mean over directions, for the perfect lattice as it is at 0 K, whether or not that survives to this temperature.", "The force constants were fitted to the forces in 50 randomly displaced supercells, without the long-range forces of Born charges, which need a gap.", "The strongest bonds set the cubic forces' share, which says little of a loosely held atom.", "The carriers' medians are weighted by the heat that each mode carries, and that of the free path needn't be the product of the other two. These medians follow whichever modes still carry the heat, so more scattering can raise them.", "The carriers' speed along a direction is only its part that way, and the figures that name no direction are of the mean.", "Branches are counted from the lowest at each wavevector.", "The phonons' mesh has 490 wavevectors, and a listed mode's share of the heat is that of all its equivalent wavevectors together. The modes nearest Γ also stand for the longer waves that the mesh misses, so their shares, and those of the lowest frequencies, depend on the mesh. The four-phonon rates are sampled at random, so the lifetime and share of a mode that is scattered mostly that way can be far off.", "Tunnelling between branches is in the conductivity, and is left out of the shares of the heat and of the medians.", "An element's sites are numbered in the order in which the structure lists them.", "The heat capacity and the diffusivity too are the vibrations' alone.", "The supercells' electrons are smeared by 0.2 eV, which weakens any anomaly that comes from the Fermi surface.", "Wavevectors q are in the reciprocal axes of the conventional cell.", "The remaining notes are on the crystal's structure and ground state.", "r²SCAN+U can choose the wrong magnetic order, or give one to a crystal that really has none."], "caution": "Some of these results are doubtful; see the notes after them.", "structure": {"cell": {"a": 7.258, "b": 7.396, "c": 7.199, "beta": 118.28}, "sites": [["Fe", "4c", 0.25, 0.25, 0], ["P", "4e", 0, 0.1111, 0.25], ["O", "8f", 0.0935, 0.2473, 0.1555], ["O", "8f", 0.1721, 0.0018, 0.9214], ["F", "4e", 0, 0.6687, 0.25]], "relaxed_in": "r²SCAN+U (U = 2.5 eV on Fe)", "starting_structure": "a calculated one from the Alexandria database"}, "values": {"conductivity_W_per_m_K": 2.1, "conductivity_by_axis_W_per_m_K": {"a": 2.7, "b": 1.2, "c": 2.4}, "isotopically_pure_conductivity_W_per_m_K": 2.1, "conductivity_in_100_nm_grains_W_per_m_K": 1.9, "conductivity_by_axis_within_one_100_nm_grain_W_per_m_K": {"a": 2.4, "b": 1.1, "c": 2.2}, "frequency_below_which_heat_is_carried_in_100_nm_grains_cm-1": {"50%": 75, "90%": 304}, "percent_of_heat_by_the_lowest_three_branches_in_100_nm_grains": 64, "lattice_thermal_diffusivity_mm2_per_s": 0.68, "isochoric_heat_capacity_MJ_per_m3_K": 3.05, "heat_carriers": {"median_free_path_nm": 5.4, "median_speed_km_per_s": 3.0, "median_lifetime_ps": 1.6, "percent_of_heat_capacity_that_carries_half_the_heat": 1.2}, "heat_carriers_along_the_best_direction": {"median_speed_km_per_s": 2.7, "median_lifetime_ps": 1.9, "percent_of_heat_capacity_that_carries_half_the_heat": 0.52}, "heat_carriers_along_the_worst_direction": {"median_speed_km_per_s": 1.7, "median_lifetime_ps": 1.1, "percent_of_heat_capacity_that_carries_half_the_heat": 1.1}, "frequency_below_which_heat_is_carried_cm-1": {"50%": 68, "90%": 284}, "percent_of_heat_by_frequency_cm-1": {"0 to 50": 31, "50 to 100": 36, "100 to 150": 13, "150 to 200": 6, "200 to 250": 3, "250 to 300": 3, "300 to 350": 4, "over 350": 5}, "percent_of_heat_by_branch": {"1": 18, "2": 30, "3": 20, "4": 4, "5": 4, "6": 2, "7 to 42": 22}, "modes_that_carry_the_most_heat": [{"branch": 3, "at": "q = (1/7, 0, 0)", "equivalent_wavevectors": 2, "frequency_cm-1": 49, "speed_km_per_s": 6.5, "lifetime_ps": 7.2, "percent_of_heat": 3.2}, {"branch": 3, "at": "q = (0, 0, 1/7)", "equivalent_wavevectors": 2, "frequency_cm-1": 48, "speed_km_per_s": 6.2, "lifetime_ps": 5.8, "percent_of_heat": 2.4}, {"branch": 2, "at": "q = (1/7, 0, 0)", "equivalent_wavevectors": 2, "frequency_cm-1": 30, "speed_km_per_s": 5.2, "lifetime_ps": 8.3, "percent_of_heat": 2.3}, {"branch": 2, "at": "q = (1/7, 0, −1/7)", "equivalent_wavevectors": 2, "frequency_cm-1": 25, "speed_km_per_s": 3.2, "lifetime_ps": 21, "percent_of_heat": 2.3}, {"branch": 2, "at": "q = (0, 0, 1/7)", "equivalent_wavevectors": 2, "frequency_cm-1": 34, "speed_km_per_s": 5.2, "lifetime_ps": 7.6, "percent_of_heat": 2.2}, {"branch": 3, "at": "q = (1/7, 1/5, 0)", "equivalent_wavevectors": 4, "frequency_cm-1": 57, "speed_km_per_s": 5.3, "lifetime_ps": 3.1, "percent_of_heat": 1.9}, {"branch": 1, "at": "q = (1/7, 0, −1/7)", "equivalent_wavevectors": 2, "frequency_cm-1": 24, "speed_km_per_s": 3.2, "lifetime_ps": 15, "percent_of_heat": 1.6}, {"branch": 3, "at": "q = (0, 1/5, 1/7)", "equivalent_wavevectors": 4, "frequency_cm-1": 52, "speed_km_per_s": 5.2, "lifetime_ps": 2.6, "percent_of_heat": 1.6}], "heat_capacity_weighted_anharmonic_linewidth_percent_of_frequency": 6.4, "cubic_forces_at_classical_thermal_displacements_percent_of_harmonic": 27, "four_phonon_percent_of_heat_carrying_phonons_scattering": 25, "tunnelling_percent_of_conductivity": 27}, "ground_state": {"method": "r²SCAN+U", "program": "dft", "energy_above_hull_meV_per_atom": 144, "magnetic_order": "antiferromagnetic"}, "notes_on_the_results": {"notes": ["The forces are those of the antiferromagnetic state that was calculated, at 0 K. Its spins or orbitals then have less symmetry than the crystal, so the fit averages the force constants over their domains, and misses the harmonic forces by 4.9%. Heat that the spins carry is left out, and so is their scattering of phonons. That scattering would lower the lattice's part, above all where the spins are disordered.", "In r²SCAN+U the crystal has no gap, or one of under 0.1 eV. Heat that electrons carry, which is most of a good metal's, is left out, and so is their scattering of phonons. In our test, InAs, InSb and black phosphorus, whose calculated gaps are under 0.1 eV, came within 13% of their measured conductivities. Cu, TiC and θ-TaN came within 15% of the lattice's part in published calculations that have that scattering, but W was 4 times as high. Al was about 2 to 3.5 times as high as published even without it. TiN, HfN, TaC and NbC, which were checked for their high values, were 4 to 9 times as high as published lattice parts.", "The conductivity would be 29% higher without four-phonon scattering, and unchanged in the relaxation-time approximation.", "Our own correction for the longest sound waves, which phono3py's mesh samples poorly, gives 9% of the conductivity.", "The grains' walls are taken to scatter every phonon. The conductivity in grains includes 0.57 W/(m K) of tunnelling, which was calculated again with the walls' scattering added to the modes' widths. The values by axis within one grain include tunnelling.", "Tunnelling isn't calculated again for the mean values without four-phonon scattering and with one isotope of each element, but is held at 0.57 W/(m K).", "By the fitted force constants, the lowest optical mode at Γ is 101 cm⁻¹, with 57% of its kinetic energy on O (31% on O1 and 25% on O2), 30% on F and 13% on P; and the lowest mode of the waves that double the cell, at q = (1/2, 1/2, 1/2), is 56 cm⁻¹, with 42% of its kinetic energy on Fe, 39% on O (21% on O2 and 17% on O1) and 11% on F. A mode can be low because its atoms are heavy, so these shares needn't show which atom is held most loosely.", "At 600 K its phonons are strongly damped. Heat then also shifts their frequencies, which is left out, and can change the value by a third or more.", "A separate calculation of its harmonic spectrum, by frozen waves, found no imaginary mode at its own wavevectors.", "The remaining notes are on the crystal's structure and ground state.", "In its magnetic order, a distortion shifts atoms by up to 0.03 Å, which is averaged out in the structure that is given.", "The crystal comes out as a metal with its U, which suits insulators: a U favours moments, and an order of charges or orbitals that would open a gap can be missed."]}, "run_times": {"this_property": ["Drawing of randomly displaced supercells: 3 s on 4 vCPUs (AMD EPYC).", "r²SCAN+U single point, 54 runs (spin-polarised): from 74 s (84 atoms, 24 k-points) to 9.5 min (140 atoms, 40 k-points) on 16 vCPUs, summing to 3.2 h.", "phono3py and FourPhonon, phonon Boltzmann transport with three-phonon scattering and randomly sampled four-phonon processes, after a fit of force constants to given forces (14 atoms, 490 three-phonon q-points): 4.0 min on 16 vCPUs (Intel Xeon).", "Together these used 52 vCPU-hours."]}}